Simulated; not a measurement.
{"series": "XPS lines: The electrode's outermost N site at interface 1, in a stack of amorphous SiO₂ between TiN(001) electrodes with 1.7 more O per nm², by what takes it", "what_changes": "what takes it. The atom with the hole differs too, as each member says", "about": "These values are gathered from the members' own records, and the series may have further members that aren't given here. A pair of members is compared in the methods that have both. The methods disagree on it if two put it in opposite orders, each by more than any stated margin, and it's otherwise too close to tell if one is within that margin. Signs are counted likewise. A percentage is null where the mean size is within the margin. Agreement between methods doesn't show that they're right.", "quantities": [{"quantity": "the change that the defect makes in an atom's O 1s binding energy, in eV", "methods_and_checks": ["XPS binding energies by ΔSCF in VASP 6.6.1, with plane waves to 420 eV and PAW potentials, in the meta-GGA r²SCAN, the meta-GGA LAK and the GGA PBEsol, each self-consistent. A binding energy is the total energy with one core electron taken from one atom, less the ground state's, with the atoms held. The valence electrons relax about the hole. The hole is spherical and has no spin, and the other core electrons are frozen, so there are no multiplets, spin–orbit splittings, satellites or widths. The structures were relaxed beforehand in our DFT code's r²SCAN. The runs have the one k-point (¼, ¼, 0), 0.2 eV of Gaussian smearing and no spin. The electron goes to the Fermi level, so the cell stays neutral. The hole's periodic images are removed by this study's own model of a Gaussian charge between grounded plates, with the oxide's calculated optical permittivity. The metal's electrons screen the hole, partly on its own atom, whose gain is counted in the bands within about 1 eV of the Fermi level. Holes are made only in the metal and within about 5.5 Å of it, since in so small a cell a further one and its images can pull the oxide's conduction band down to the Fermi level. The defect has the lowest form that a search found near its site, from starts that were built by rule or proposed by learned potentials. It's named as it was built, and its bonds show what it became. Only a few of the added and near atoms have a hole. Most near ones were picked for a bond to an added atom or for the largest change of their potential in our DFT code, so they aren't typical. The Fermi level sets its charge. Its own images are removed by that model too, with the static permittivity and a charge that is fitted to the far atoms' levels. Each binding energy is calculated as a difference from the same line in a gas, and put on an absolute scale by the measured O 1s at 539.9 eV in H₂O (as given in Huang, J. Chem. Theory Comput., 20, 7990, 2024). A shift uses no measured value. Against measurements, this study's HSE06 values (r²SCAN's at metals) were off on average by 0.32 eV (28.4%) in 55 shifts of atoms at interfaces or defects (with the right sign in 50 of the 51 of 0.3 eV or more), 0.33 eV (12.1%) in 16 shifts between layers (with the right sign in 16 of the 16 of 0.3 eV or more) and 0.42 eV (42% of a typical shift of 1 eV) in 38 lines counted from another element's or from a metal's Fermi level. Our marks are 25% with nine right signs in ten for each of the first two groups, and 0.5 eV for the third. By those, the first misses. Without GeO₂'s values, whose miss led us to change Ge's PAW file, the first group was 0.29 eV (26.6%) off, and the first misses. 49 more measured values have no calculated one. A measured peak's assignment to a bonding is itself often inferred, and some were measured on another shell, as Ga's and Ge's 3d. Of the shifts in the first two groups, O's 12 were 0.50 eV (32.1%) off. As a test of the frozen core, HSE06's shifts between gas molecules were set against all-electron ΔSCF in PySCF: O 1s was, on average over 15 shifts, 0.02 eV (1%) off. Each value is one atom's, in one small model, and atoms of one bonding differ by a few tenths of an eV in a glass. The core is frozen but for the hole."], "members": [{"member": "Al in place of N (built at N113), 2.0 Å into the amorphous SiO₂ from the electrode's outer plane at interface 1: O263, bonded to the added Al, with bonds to one Al, one Si and one Ti", "note": "With the defect, Al267 lies 2.0 Å from the site of N113, on which it was put.", "r²SCAN": 1.13, "LAK": 1.1, "PBEsol": 1.13}, {"member": "O in place of N (built at N113), in the electrode's outer plane at interface 1: O263, 3.2 Å from the defect's centre, with bonds to one Si and one Ti", "r²SCAN": 0.07, "LAK": 0.06, "PBEsol": 0.07}], "agreement": {"margin": 0.1, "all methods": {"on_each_member's_sign": {"agree": 1, "disagree": 0, "too_close_to_tell": 1}, "on_each_pair's_order": {"agree": 1, "disagree": 0}}, "LAK against r²SCAN": {"on_each_member's_sign": {"agree": 1, "disagree": 0, "too_close_to_tell": 1}, "on_each_pair's_order": {"agree": 1, "disagree": 0}, "mean_difference": -0.02, "mean_absolute_difference_as_percent_of_the_mean_size": 3.3, "mean_absolute_difference_in_changes_between_members_as_percent_of_their_mean_size": 1.9}, "PBEsol against r²SCAN": {"on_each_member's_sign": {"agree": 1, "disagree": 0, "too_close_to_tell": 1}, "on_each_pair's_order": {"agree": 1, "disagree": 0}, "mean_difference": 0.0, "mean_absolute_difference_as_percent_of_the_mean_size": 0.0, "mean_absolute_difference_in_changes_between_members_as_percent_of_their_mean_size": 0.0}}}, {"quantity": "the change that the defect makes in an atom's Ti 2p binding energy, in eV", "methods_and_checks": ["XPS binding energies by ΔSCF in VASP 6.6.1, with plane waves to 420 eV and PAW potentials, in the meta-GGA r²SCAN, the meta-GGA LAK and the GGA PBEsol, each self-consistent. A binding energy is the total energy with one core electron taken from one atom, less the ground state's, with the atoms held. The valence electrons relax about the hole. The hole is spherical and has no spin, and the other core electrons are frozen, so there are no multiplets, spin–orbit splittings, satellites or widths. The structures were relaxed beforehand in our DFT code's r²SCAN. The runs have the one k-point (¼, ¼, 0), 0.2 eV of Gaussian smearing and no spin. The electron goes to the Fermi level, so the cell stays neutral. The hole's periodic images are removed by this study's own model of a Gaussian charge between grounded plates, with the oxide's calculated optical permittivity. The metal's electrons screen the hole, partly on its own atom, whose gain is counted in the bands within about 1 eV of the Fermi level. Holes are made only in the metal and within about 5.5 Å of it, since in so small a cell a further one and its images can pull the oxide's conduction band down to the Fermi level. The defect has the lowest form that a search found near its site, from starts that were built by rule or proposed by learned potentials. It's named as it was built, and its bonds show what it became. Only a few of the added and near atoms have a hole. Most near ones were picked for a bond to an added atom or for the largest change of their potential in our DFT code, so they aren't typical. The Fermi level sets its charge. Its own images are removed by that model too, with the static permittivity and a charge that is fitted to the far atoms' levels. Each binding energy is calculated as a difference from the same line in a gas, and put on an absolute scale by the measured Ti 2p₃/₂ at 465.4 eV in TiCl₄ (as given in Kahk, Faraday Discuss., 236, 364, 2022). A shift uses no measured value. Against measurements, this study's HSE06 values (r²SCAN's at metals) were off on average by 0.32 eV (28.4%) in 55 shifts of atoms at interfaces or defects (with the right sign in 50 of the 51 of 0.3 eV or more), 0.33 eV (12.1%) in 16 shifts between layers (with the right sign in 16 of the 16 of 0.3 eV or more) and 0.42 eV (42% of a typical shift of 1 eV) in 38 lines counted from another element's or from a metal's Fermi level. Our marks are 25% with nine right signs in ten for each of the first two groups, and 0.5 eV for the third. By those, the first misses. Without GeO₂'s values, whose miss led us to change Ge's PAW file, the first group was 0.29 eV (26.6%) off, and the first misses. 49 more measured values have no calculated one. A measured peak's assignment to a bonding is itself often inferred, and some were measured on another shell, as Ga's and Ge's 3d. As a test of the frozen core, HSE06's shifts between gas molecules were set against all-electron ΔSCF in PySCF: Ti 2p was, in one shift, 0.29 eV (7%) too large. Each value is one atom's, in one small model, and atoms of one bonding differ by a few tenths of an eV in a glass. The core is frozen but for the hole."], "members": [{"member": "Al in place of N (built at N113), 2.0 Å into the amorphous SiO₂ from the electrode's outer plane at interface 1: Ti118, 2.8 Å from the defect's centre, with bonds to four N and one O", "note": "With the defect, Al267 lies 2.0 Å from the site of N113, on which it was put.", "r²SCAN": -0.93, "LAK": -0.95, "PBEsol": -0.86}, {"member": "O in place of N (built at N113), in the electrode's outer plane at interface 1: Ti95, bonded to the added O, with bonds to five N and one O", "r²SCAN": 0.04, "LAK": 0.04, "PBEsol": 0.06}, {"member": "a vacancy of N (built at N113), in the electrode's outer plane at interface 1: Ti117, 2.3 Å from the defect's centre, with bonds to four N and one O", "r²SCAN": -0.25, "LAK": -0.23, "PBEsol": -0.25}], "agreement": {"margin": 0.1, "all methods": {"on_each_member's_sign": {"agree": 2, "disagree": 0, "too_close_to_tell": 1}, "on_each_pair's_order": {"agree": 3, "disagree": 0}}, "LAK against r²SCAN": {"on_each_member's_sign": {"agree": 2, "disagree": 0, "too_close_to_tell": 1}, "on_each_pair's_order": {"agree": 3, "disagree": 0}, "mean_difference": 0.0, "mean_absolute_difference_as_percent_of_the_mean_size": 3.3, "mean_absolute_difference_in_changes_between_members_as_percent_of_their_mean_size": 4.1}, "PBEsol against r²SCAN": {"on_each_member's_sign": {"agree": 2, "disagree": 0, "too_close_to_tell": 1}, "on_each_pair's_order": {"agree": 3, "disagree": 0}, "mean_difference": 0.03, "mean_absolute_difference_as_percent_of_the_mean_size": 7.4, "mean_absolute_difference_in_changes_between_members_as_percent_of_their_mean_size": 7.2}}}]}